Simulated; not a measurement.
{"formula": "Ca11Al14O32", "space_group": "C2", "property": "effective masses", "method": {"name": "r²SCAN without spin–orbit coupling or phonons, as the bare bands' conductivity masses, averaged over each edge's carriers at 300 K", "program": "The DFT code and BoltzTraP2 26.3.1", "known_error": "We have no test on bands as narrow as its holes', whose masses depend strongly on the functional, and whose real carriers often hop as small polarons, while in our tests the electrons' masses of 12 semiconductors were 8% off HSE06's."}, "notes": ["A carrier's mass is the harmonic mean over directions.", "The distance to the next band is the least at one k-point, among the states within 0.1 eV of the edge.", "A density-of-states mass gives the effective density of states at 300 K, and can lie under the conductivity mass where a band isn't parabolic.", "Values are capped at 50 mₑ. A heavier mass is only rough, and the interpolation's noise can make it far too light.", "Coordinates of k are in the reciprocal axes of the conventional cell.", "The remaining notes are on the crystal's structure and ground state.", "The gap in r²SCAN is typically 20 to 30% too narrow, by our tests."], "structure": {"cell": {"a": 16.972, "b": 11.986, "c": 11.945, "beta": 134.74}, "sites": [["Ca", "2a", 0, 0, 0], ["Ca", "2a", 0, 0.4742, 0], ["Ca", "2b", 0, 0.7275, 0.5], ["Ca", "4c", 0.1124, 0.8637, 0.8609], ["Ca", "4c", 0.1338, 0.3558, 0.3882], ["Ca", "4c", 0.2477, 0.1111, 0.6321], ["Ca", "4c", 0.2499, 0.6098, 0.8871], ["Al", "2a", 0, 0.7359, 0], ["Al", "2b", 0, 0.9886, 0.5], ["Al", "4c", 0.017, 0.5936, 0.2498], ["Al", "4c", 0.0176, 0.1269, 0.2868], ["Al", "4c", 0.1255, 0.3592, 0.8735], ["Al", "4c", 0.2263, 0.8772, 0.2124], ["Al", "4c", 0.2325, 0.8434, 0.7496], ["Al", "4c", 0.2492, 0.6098, 0.6251], ["O", "4c", 0.0325, 0.2602, 0.7382], ["O", "4c", 0.0434, 0.4652, 0.8492], ["O", "4c", 0.0556, 0.6449, 0.1548], ["O", "4c", 0.0622, 0.0582, 0.4525], ["O", "4c", 0.0644, 0.6787, 0.748], ["O", "4c", 0.0683, 0.0458, 0.8844], ["O", "4c", 0.0948, 0.8274, 0.034], ["O", "4c", 0.1008, 0.8968, 0.6555], ["O", "4c", 0.1475, 0.5534, 0.436], ["O", "4c", 0.1497, 0.1633, 0.3613], ["O", "4c", 0.1805, 0.4235, 0.2456], ["O", "4c", 0.1918, 0.0145, 0.2232], ["O", "4c", 0.1926, 0.7106, 0.6571], ["O", "4c", 0.2148, 0.4128, 0.8607], ["O", "4c", 0.2174, 0.3052, 0.0659], ["O", "4c", 0.2189, 0.2957, 0.6302]], "relaxed_in": "r²SCAN", "starting_structure": "a calculated one from the Materials Project"}, "values": {"electron_mass_mₑ": 0.56, "electron_masses_by_direction_mₑ": {"at 17° from c": 0.54, "along b": 0.56, "at 17° from the normal to the bc plane": 0.57}, "electron_density_of_states_mass_mₑ": 0.55, "effective_density_of_conduction_states_at_300_K_per_cm3": 1e+19, "conduction_bottom_at": "Γ", "distance_to_the_next_conduction_band_eV": 1.19, "hole_mass_mₑ": "over 50", "hole_masses_by_direction_mₑ": {"at 13° from the normal to the ab plane": "over 50", "along b": "over 50", "at 13° from a": "over 50"}, "hole_density_of_states_mass_mₑ": 23, "effective_density_of_valence_states_at_300_K_per_cm3": 2.8e+21, "valence_top_at": "zone-boundary point k = (1, 0, −0.5)", "distance_to_the_next_valence_band_eV": 0.0}, "ground_state": {"method": "r²SCAN", "program": "dft", "energy_above_hull_meV_per_atom": 14, "magnetic_order": "none"}, "notes_on_the_results": {"notes": ["The valence band comes within 0.02 eV of its top at Γ too.", "Holes, whose edge lies at the zone-boundary point k = (1, 0, −0.5): 120 mₑ at 13° from the normal to the ab plane, 220 along b and 720 at 13° from a, with a harmonic mean of 210. Their band comes within 0.02 eV of that edge at Γ, where the gap counts as direct. Their density-of-states mass, with all bands and valleys, is 23.3 mₑ. At the edge's own wavevector, the next band lies 0.01 eV lower. Among the states within 0.1 eV of the edge, that vertical distance falls to zero."]}, "run_times": {"this_property": ["r²SCAN single point with band energies, 5 runs (57 atoms, 16 k-points): from 32 s (bands at 24 k-points) to 5.2 min (bands at 320 k-points) on 16 vCPUs (AMD EPYC), summing to 14 min.", "BoltzTraP2, band interpolation and Boltzmann transport (57 atoms, 8 bands, 256 irreducible k-points): 3 s on 4 vCPUs (Intel Xeon).", "Together these used 3.7 vCPU-hours."]}}